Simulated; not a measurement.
{"what": "the Si 2p and O 1s XPS lines at a defect", "defect": "interstitial H", "place": "0.7 Å into the amorphous SiO₂ from interface 1, squeezed Si(001) under SiO₂", "stack": "SiO₂ on squeezed Si(001)", "series": ["XPS lines: interstitial H beside site 208 in a stack of SiO₂ on Si(001) (model 3), and in stacks of the same bonding, by the stack's biaxial strain"], "model": "The clean cell has 208 atoms and is 10.7 × 10.7 Å in the plane. It repeats 18 Å of Si and 12 Å of amorphous SiO₂, with no vacuum. In the plane the Si is squeezed by 1.5% from r²SCAN's lattice constant (a = 5.444 Å), and the oxide with it. The film is one small, fully bonded network of about 2.2 g/cm³, which stands in for the glass. The channel's atoms with one, two and three bonds to O number 2, 5 and 2 at interface 1, and 2, 5 and 0 at interface 2. The cell has the bonds of a model of SiO₂ on Si(001). That is one of 48 networks that were annealed by switching bonds under a model of springs, with six H atoms on chosen sorts of site. The learned potential PET-MAD relaxed the lowest, and r²SCAN chose among eight for a low energy, a clean gap, a small field in the channel and a usual density. The cell was aged until 47 anneals and pushes with PET-MAD proposed nothing that r²SCAN put 0.01 eV lower. r²SCAN then relaxed its atoms and its period. A real interface has many local structures, and this is only one. The disorder of so small a cell leaves a built-in field of about 0.5 V/nm in the film, in HSE06, which shifts its levels with depth.", "method": "XPS binding energies by ΔSCF in VASP 6.6.1, with plane waves to 420 eV and PAW potentials, in the screened hybrid HSE06, the meta-GGA r²SCAN and the GGA PBEsol, each self-consistent. A binding energy is the total energy with one core electron taken from one atom, less the ground state's, with the atoms held. The valence electrons relax about the hole. The hole is spherical and has no spin, and the other core electrons are frozen, so there are no multiplets, spin–orbit splittings, satellites or widths. The structures were relaxed beforehand in our DFT code's HSE06. The runs have the one k-point (¼, ¼, ¼). The electron leaves the cell, and the hole's periodic images are removed by this study's own solution of Komsa and Pasquarello's model, with the layers' calculated optical permittivities. That leaves a lone hole at its nearest interface, with the thick layer on each side going on for ever, and with any layer of under 8.5 Å between them as it is. No layer has free carriers. The defect has the lowest form that a search found near its site, from starts that were built by rule or proposed by learned potentials. It's named as it was built, and its bonds show what it became. Only a few of the added and near atoms have a hole. Most near ones were picked for a bond to an added atom or for the largest change of their potential in our DFT code, so they aren't typical. Each charge has the spin that a search for lower electronic states found in our DFT code, and keeps it with the hole. Of the charges that stayed at the defect, those given are up to three that HSE06 has lowest as the Fermi level crosses the gap of Si, with the one at its top, and the neutral one of a bare O vacancy. None under −4 was tried, and those over +4 only for some impurities and added protons. The defect's own images are removed by that model too, with static permittivities, and its cell is lined up with the clean stack at the far atoms. The PAW files are H, O and Si_GW. VASP's warning from BRMIX comes once, as a charged cell's run starts from neutral atoms' densities, and is harmless there. Where mixing didn't settle, a run went on by direct minimisation, and any error from FEXCP is that first try's.", "known_errors": "Against measurements, this study's HSE06 values (r²SCAN's at metals) were off on average by 0.32 eV (28.4%) in 55 shifts of atoms at interfaces or defects (with the right sign in 50 of the 51 of 0.3 eV or more), 0.33 eV (12.1%) in 16 shifts between layers (with the right sign in 16 of the 16 of 0.3 eV or more) and 0.42 eV (42% of a typical shift of 1 eV) in 38 lines counted from another element's or from a metal's Fermi level. Our marks are 25% with nine right signs in ten for each of the first two groups, and 0.5 eV for the third. By those, the first misses. Without GeO₂'s values, whose miss led us to change Ge's PAW file, the first group was 0.29 eV (26.6%) off, and the first misses. 49 more measured values have no calculated one. A measured peak's assignment to a bonding is itself often inferred, and some were measured on another shell, as Ga's and Ge's 3d. Of the shifts in the first two groups, Si's 36 were 0.20 eV (10.8%) off; O's 12 were 0.50 eV (32.1%) off. As a test of the frozen core, HSE06's shifts between gas molecules were set against all-electron ΔSCF in PySCF: Si 2p was, on average over 5 shifts, 0.26 eV (12%) too large; O 1s was, on average over 15 shifts, 0.02 eV (1%) off. In r²SCAN, a cell of twice the area moved six shifts in three clean stacks by up to 0.04 eV (4% of a shift of 1 eV), and a 4 × 4 mesh of k-points by up to 0.01. A shift between two layers includes this model's interface dipole. Its error can only be judged from the band offsets, which have the functional's own error too. Over this study's defects the size checks average 0.02, 0.03 and 0.07 eV at charges 0, ±1 and ±2 (about 9, 3 and 6% of the initial-state changes), though far-reaching forms have none. At ±3 and ±4, where few have one, the correction for the defect's images averages 0.4 eV (25%). No higher charge has one, so those are the least sure. ", "notes": ["With the defect in charge +1, 4 bonds beyond the defect's own atoms have formed or broken, so the changes include a rearrangement of the stack.", "With the defect in charge 0, 5 bonds beyond the defect's own atoms have formed or broken, so the changes include a rearrangement of the stack.", "An unpaired electron splits the lines of the atoms that it lies on, and the values are of the mean.", "A hole and its periodic images can pull an empty level under the filled ones, and the lowest state then has electrons in that level, which sudden photoemission need not put there. Where that happened or was likely, or the run didn't settle, the value is instead that of the state which direct minimisation reaches from the ground state's orbitals, with no empty bands, of which VASP warns. That is so in PBEsol for Si97 in charge +1, and in r²SCAN and PBEsol for O107 in charge +1."], "conventions": "A shift is positive where the binding energy is higher, and counts from a layer's mean line in the clean stack: Si 2p from that of the Si and O 1s from that of the amorphous SiO₂. A mean line is that of the layer's regular inner atoms, with their mean initial state and the mean screening of up to three of them. A shift's initial-state part is that of the core's Kohn–Sham level in the ground state, and its final-state part is the rest, which comes from how the hole is screened. Each binding energy is calculated as a difference from the same line in a gas, and put on an absolute scale by the measured Si 2p at 107.3 eV in SiH₄ (as given in Ozaki, arXiv:1607.05544, 2016) and O 1s at 539.9 eV in H₂O (as given in Huang, J. Chem. Theory Comput., 20, 7990, 2024). A shift uses no measured value. The valence edge of Si is its bulk's, at the layer's middle in the clean stack, in each functional's own bands, and a crystal's includes spin–orbit coupling. Its distance from this cell's last filled level is our DFT code's, with r²SCAN's for PBEsol. A measurement from the Fermi level is higher by that level's height over the edge. An IAO charge is an atom's charge in our DFT code's intrinsic atomic orbitals, in HSE06, without the hole. Atoms keep their numbers in the clean stack. A depth counts from the plane that divides two layers, which an interface's own atoms can lie on either side of. Both interfaces are squeezed Si(001) under SiO₂. Added atoms follow the last. A change is an atom's binding energy with the defect, less its own in the clean stack. Places in Å count from the defect's centre, with z across the layers. A size check is what a cell of twice the area, relaxed again, would add to a line's initial-state part, going by the potential at that atom in our DFT code's HSE06. The values don't include it.", "mean_lines_of_the_clean_stack": [{"line": "Si 2p", "layer": "Si", "inner_atoms": 72, "of_which_a_hole_counts_in_the_mean": 1, "shift_eV": "the zero", "Si 2p binding energy from the valence edge of Si, eV": {"HSE06": 99.18, "r²SCAN": 99.31, "PBEsol": 99.63}, "standard_deviation_of_their_initial_state_shifts_in_PBEsol_eV": 0.08, "slope_of_the_layer's_initial_state_shifts_along_z_in_PBEsol_eV_per_nm": -0.03, "part of the line that is screening by the other layers, in the continuum model, eV": 0.02}, {"line": "Si 2p", "layer": "amorphous SiO₂", "inner_atoms": 17, "of_which_a_hole_counts_in_the_mean": 3, "shift_eV": {"HSE06": 4.2, "r²SCAN": 4.31, "PBEsol": 3.92}, "Si 2p binding energy from the valence edge of Si, eV": {"HSE06": 103.37, "r²SCAN": 103.62, "PBEsol": 103.55}, "standard_deviation_of_their_initial_state_shifts_in_PBEsol_eV": 0.21, "slope_of_the_layer's_initial_state_shifts_along_z_in_PBEsol_eV_per_nm": 0.63, "part of the line that is screening by the other layers, in the continuum model, eV": -0.21}, {"line": "O 1s", "layer": "amorphous SiO₂", "inner_atoms": 28, "of_which_a_hole_counts_in_the_mean": 3, "shift_eV": "the zero", "O 1s binding energy from the valence edge of Si, eV": {"HSE06": 532.43, "r²SCAN": 532.74, "PBEsol": 532.91}, "standard_deviation_of_their_initial_state_shifts_in_PBEsol_eV": 0.15, "slope_of_the_layer's_initial_state_shifts_along_z_in_PBEsol_eV_per_nm": 0.63, "part of the line that is screening by the other layers, in the continuum model, eV": -0.21}], "the_same_atoms_in_the_clean_stack": [{"atom": "Si97", "place": "0.5 Å into the Si from interface 1", "bonds_angstrom": {"O197": 1.615, "O107": 1.619, "O108": 1.626, "Si102": 2.321}, "iao_charge": 1.45, "Si 2p shift, eV": {"HSE06": 2.22, "r²SCAN": 2.3, "PBEsol": 2.03}, "parts_of_PBEsol's_shift_eV": {"initial_state": 0.9, "final_state": 1.13}}, {"atom": "O107", "place": "1.7 Å into the Si from interface 1", "bonds_angstrom": {"Si97": 1.619, "Si89": 1.637}, "bond_angles_degrees": [130], "iao_charge": -0.92, "O 1s shift, eV": {"HSE06": -1.63, "r²SCAN": -1.63, "PBEsol": -1.6}, "parts_of_PBEsol's_shift_eV": {"initial_state": -0.18, "final_state": -1.42}}], "with_the_defect": [{"charge": "+1", "net_spin_moment_mu_B": 0, "Fermi levels at which our DFT code's HSE06 has it lowest of the charges that stayed at the defect, in eV over the valence edge of Si where that layer comes nearest, in a gap of 0.95 eV": [0.0, 0.93], "place": "0.5 Å into the amorphous SiO₂ from interface 1", "new_bonds_angstrom": {"Si90–O107": 1.83, "Si97–H209": 1.46, "Si98–O108": 1.64}, "broken_bonds_angstrom": {"Si90–Si98": 3.08, "Si97–O108": 3.1}, "atoms_with_a_hole": [{"atom": "Si97", "which": "bonded to the added H", "place": "0.2 Å into the Si from interface 1", "bonds_angstrom": {"H209": 1.464, "O197": 1.623, "O107": 1.762, "Si102": 2.305}, "iao_charge": 1.08, "Si 2p shift, eV": {"HSE06": 2.91, "r²SCAN": 2.93, "PBEsol": 2.59}, "parts_of_PBEsol's_shift_eV": {"initial_state": 1.57, "final_state": 1.02}, "change_eV": {"HSE06": 0.69, "r²SCAN": 0.64, "PBEsol": 0.56}, "parts_of_PBEsol's_change_eV": {"initial_state": 0.66, "final_state": -0.1}, "size_check_eV": 0.01}, {"atom": "O107", "which": "2.6 Å from the defect's centre", "place": "1.6 Å into the Si from interface 1", "bonds_angstrom": {"Si97": 1.762, "Si90": 1.83, "Si89": 1.859}, "bond_angles_degrees": [112, 114, 128], "iao_charge": -0.79, "O 1s shift, eV": {"HSE06": 0.61, "r²SCAN": 0.57, "PBEsol": 0.41}, "parts_of_PBEsol's_shift_eV": {"initial_state": 2.26, "final_state": -1.85}, "change_eV": {"HSE06": 2.24, "r²SCAN": 2.2, "PBEsol": 2.0}, "parts_of_PBEsol's_change_eV": {"initial_state": 2.44, "final_state": -0.44}, "size_check_eV": 0.02}], "near_atoms_angstrom": {"H209": [0.0, 0.0, 0.0], "Si97": [-1.15, -0.59, -0.68], "O108": [1.67, 0.17, -1.71], "O197": [-1.83, -1.71, 0.27], "O107": [-0.47, -1.45, -2.06], "O177": [-1.24, -0.32, 2.36], "O208": [1.02, 2.56, -0.83], "Si98": [2.28, 1.6, -1.18], "Si90": [0.8, -0.46, -2.93], "O157": [1.33, 0.06, 2.8], "Si138": [-1.95, -1.69, 1.91], "Si102": [-2.72, 0.88, -1.52], "O203": [3.1, 1.26, 0.16], "Si124": [-0.16, 0.35, 3.36], "H106": [1.16, -3.16, -0.71], "H109": [-3.2, 1.39, -0.25], "O166": [-0.42, 1.95, 3.31]}, "PBEsol's initial-state changes of the near atoms' lines, with no hole, eV": {"Si97 2p": 0.66, "O108 1s": 0.71, "O197 1s": 0.58, "O107 1s": 2.44, "O177 1s": 0.43, "O208 1s": 0.43, "Si98 2p": 0.94, "Si90 2p": 1.42, "O157 1s": 0.32, "Si138 2p": 0.35, "Si102 2p": 0.34, "O203 1s": 0.32, "Si124 2p": 0.36, "O166 1s": 0.23}}, {"charge": "0", "net_spin_moment_mu_B": 1, "hirshfeld_spins_in_dft's_HSE06": {"Si89": 0.47}, "Fermi levels at which our DFT code's HSE06 has it lowest of the charges that stayed at the defect, in eV over the valence edge of Si where that layer comes nearest, in a gap of 0.95 eV": [0.93, 0.95], "place": "0.7 Å into the amorphous SiO₂ from interface 1", "new_bonds_angstrom": {"Si90–O107": 1.65, "Si97–H209": 1.48, "Si98–O108": 1.61}, "broken_bonds_angstrom": {"Si89–O107": 2.65, "Si90–Si98": 3.04, "Si97–O108": 3.28}, "atoms_with_a_hole": [{"atom": "Si97", "which": "bonded to the added H", "place": "0.2 Å into the Si from interface 1", "bonds_angstrom": {"H209": 1.476, "O197": 1.635, "O107": 1.653, "Si102": 2.309}, "iao_charge": 1.13, "Si 2p shift, eV": {"HSE06": 2.0, "r²SCAN": 2.07, "PBEsol": 1.82}, "parts_of_PBEsol's_shift_eV": {"initial_state": 0.74, "final_state": 1.08}, "change_eV": {"HSE06": -0.22, "r²SCAN": -0.22, "PBEsol": -0.21}, "parts_of_PBEsol's_change_eV": {"initial_state": -0.16, "final_state": -0.05}, "size_check_eV": -0.04}, {"atom": "O107", "which": "2.5 Å from the defect's centre", "place": "1.4 Å into the Si from interface 1", "bonds_angstrom": {"Si97": 1.653, "Si90": 1.654}, "bond_angles_degrees": [125], "iao_charge": -0.89, "O 1s shift, eV": {"HSE06": -1.3, "r²SCAN": -1.31, "PBEsol": -1.28}, "parts_of_PBEsol's_shift_eV": {"initial_state": 0.25, "final_state": -1.53}, "change_eV": {"HSE06": 0.32, "r²SCAN": 0.33, "PBEsol": 0.32}, "parts_of_PBEsol's_change_eV": {"initial_state": 0.43, "final_state": -0.11}, "size_check_eV": -0.03}], "near_atoms_angstrom": {"H209": [0.0, 0.0, 0.0], "Si97": [-0.92, -0.82, -0.82], "O107": [-0.02, -1.53, -2.02], "O197": [-1.58, -1.98, 0.13], "O177": [-1.13, -0.69, 2.33], "O208": [1.21, 2.23, -1.01], "O108": [2.1, -0.1, -1.91], "O157": [1.47, -0.32, 2.65], "Si102": [-2.56, 0.51, -1.74], "Si98": [2.53, 1.34, -1.33], "Si138": [-1.77, -2.03, 1.74], "Si124": [0.0, -0.01, 3.25], "Si90": [1.06, -0.74, -2.99], "H109": [-3.16, 1.13, -0.57], "O203": [3.34, 1.04, 0.03], "O166": [-0.26, 1.59, 3.17], "Si99": [0.08, 3.25, -1.6]}, "PBEsol's initial-state changes of the near atoms' lines, with no hole, eV": {"Si97 2p": -0.16, "O107 1s": 0.43, "O197 1s": 0.0, "O177 1s": 0.04, "O208 1s": 0.16, "O108 1s": 0.07, "O157 1s": 0.11, "Si102 2p": -0.15, "Si98 2p": 0.45, "Si138 2p": -0.02, "Si124 2p": 0.06, "Si90 2p": 0.51, "O203 1s": 0.07, "O166 1s": 0.01, "Si99 2p": 0.11}}], "agreement_of_the_functionals_on_the_changes": {"margin": 0.1, "all methods": {"on_each_atom's_sign": {"agree": 4, "disagree": 0}, "on_each_pair's_order": {"agree": 6, "disagree": 0}}, "r²SCAN against HSE06": {"on_each_atom's_sign": {"agree": 4, "disagree": 0}, "on_each_pair's_order": {"agree": 6, "disagree": 0}, "mean_difference": -0.02, "mean_absolute_difference_as_percent_of_the_mean_size": 2.9, "mean_absolute_difference_in_changes_between_atoms_as_percent_of_their_mean_size": 2.8}, "PBEsol against HSE06": {"on_each_atom's_sign": {"agree": 4, "disagree": 0}, "on_each_pair's_order": {"agree": 6, "disagree": 0}, "mean_difference": -0.09, "mean_absolute_difference_as_percent_of_the_mean_size": 11.0, "mean_absolute_difference_in_changes_between_atoms_as_percent_of_their_mean_size": 11.4}}, "median minutes for one hole on 32 CPUs, with each functional starting from the last one's orbitals": {"PBEsol": 2.0, "r²SCAN": 2.7, "HSE06": 10.5}, "run_times": ["single points of the ground state in VASP, in PBEsol, then r²SCAN, then HSE06, 3 runs (208 to 209 atoms): 1,245 to 1,368 s each on 32 vCPUs (AMD EPYC).", "single points with a core hole in VASP, in PBEsol, then r²SCAN, then HSE06, 13 runs (208 to 209 atoms): 728 to 1,509 s each on 32 vCPUs (AMD EPYC, Intel Xeon).", "single points with a core hole and no empty bands in VASP, from PBEsol's ground state, in PBEsol (209 atoms): 147 s on 32 vCPUs (AMD EPYC).", "single points with a core hole and no empty bands in VASP, from PBEsol's ground state, in PBEsol, then r²SCAN (209 atoms): 282 s on 32 vCPUs (AMD EPYC)."]}